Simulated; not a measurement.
{"title": "Selective deposition: the packing of a layer of pyridine on bare C54-TiSi₂(001)", "series": [{"series": "Selective deposition: a layer of pyridine on each surface", "what_changes": "the surface"}, {"series": "Selective deposition: a layer of each inhibitor on bare C54-TiSi₂(001)", "what_changes": "the inhibitor"}], "layer": "a layer of C₅H₄N and H from pyridine, held by C–Si and N–Ti bonds", "equation": "pyridine → C₅H₄N* + H*", "notation": "A star marks what is bound to the surface. The bonds to the face that are named or listed are only those of each molecule's largest fragment.", "method": {"slab": "The slab was cut from the bulk crystal, with 4 atomic layers. The lowest 2 are held at the bulk's places. For this record DFT relaxed all but the 48 held atoms of the slab's 96 (Ti₃₂Si₆₄), in a periodic cell of 12.55 by 12.62 Å at 98° (1.57 nm²) that is 25 Å high.", "dft": "Plane-wave PAW DFT, with a cutoff of 510 eV (around which the plane waves fade out), a 2×2 mesh of k-points shifted from Γ by 0.5 and 0.5 of a step, Gaussian smearing of 0.2 eV and a dipole correction. Each gas is one molecule in a box, at the same cutoff. Structures were converged on r²SCAN+rVV10's own forces, nearly always to 0.04 eV/Å, and to 0.1 unless a doubt says otherwise, by our optimiser, in which a learned potential only chooses the next point. Each energy is then a single point with a search for lower electronic states, magnetic ones included. The values in optB88-vdW, rev-vdW-DF2 and RPBE are such single points on r²SCAN+rVV10's structures, and not those methods' own minima or saddles. RPBE has no dispersion term, so can put a state that dispersion binds, as it does a large adsorbed molecule, far too high.", "form": "Its form is the product of a first reaction on the clean face: scission of one of its C–H bonds. Our rule on r²SCAN+rVV10's rates picked it as the likeliest to last, of the forms that were calculated.", "search": "Molecules were added one at a time, from 549 starts in all, which the potential PET-MAD (PET-MAD-S 1.6, learned from r²SCAN without spin), with D3(BJ) added, relaxed and ranked. In that search each took the lowest site that was left, and the earlier ones kept theirs, though DFT may have preferred other sites at each coverage. The best were also annealed from 450 K with a second learned potential. At each listed coverage DFT took a few steps from the best few of each search, and relaxed the lowest. A lower packing may exist."}, "known_errors": ["This method's transition states missed our check against measurements: r²SCAN+rVV10 put 18 of 19, mostly of small molecules on silicon and metals, lower against the gas than experiments do, and was off by 0.38 eV on average (76% of their mean size, or 3.7 decades in a rate at 250 °C), and rev-vdW-DF2 by 0.30 eV (59%). A second check judged r²SCAN+rVV10's mean errors by pass marks that we fixed beforehand. Its measurements are mostly of small molecules, and its desorptions mostly of weakly bound ones, near 200 K. The 55 free-energy barriers to desorption from metals were 22% off, mostly too high, which passes, but is no better than guessing one value for all (rev-vdW-DF2 was 30% off, mostly too low, and misses). Without Au and Ag r²SCAN+rVV10's error is 32%, which would miss. The 31 on bare oxides and graphite were 18% off, which passes (rev-vdW-DF2 was 29% off, and misses). The 20 prefactors of desorption were 1.5 decades off, mostly too high, which only just passes, but is no better than guessing one value for all. The 16 free-energy barriers to a first reaction on metals were 26% off, mostly too low, which misses (rev-vdW-DF2 was 26% off, mostly too low, and misses). The 14 free-energy barriers to a layer's decomposition on metals were 51% off, mostly too high, which misses, and is no better than guessing one value for all (rev-vdW-DF2 was 50% off, and misses). The worst was four times too high, in a perfect layer that left its fragments no free site, and 3 more layers gave no value. The 10 chances that a precursor reacts at a collision were 4.2 decades off, too high in 8, which misses, and is no better than guessing one value for all (rev-vdW-DF2 was 4.0 decades off, too high in 8, and misses). About half of those references are our estimates from the dose that saturates a face, whereas the calculation is for its best site. The 12 chances that H₂ or CH₄ reacts at a collision with a metal were 1.6 decades off, too high in 12, which passes (rev-vdW-DF2 was 1.0 decades off, too high in 10, and passes). The 43 full layers' densities were 27% off, which misses. On metals the outcome was right for 42 of 43 molecules that react on heating, and 18 of 27 that leave whole, which misses. Another 5 of its slowest cases hadn't ended. No rate was checked for a precursor of Mo, Ru or Hf, on a native oxide, or for any precursor on a layer.", "Of 30 random early layers that were searched again, twice as hard and from another seed, 28 (nine on conductors) were compared in r²SCAN+rVV10, as the other two had since been given another form. The full layer's count changed in 10 (36%), by one molecule in seven and by two in three, so its density is rough. At the same coverage the mean energy of adding moved by 0.05 eV on average (4% of its mean size), either way. The first molecule's moved by over 0.1 eV in five, and by 0.69 eV (32%) at most.", "This four-layer slab takes a slight (2×1) distortion, which is calculated and not a measured one.", "Every molecule takes one form, that of the first on the clean face, and counts only if it lies about as close to the face as that. Later reactions, such as further bonds to the face or cross-links, are left out, as are the barriers to adding each molecule. The cell holds a whole number of molecules, so the density comes in steps of 0.64 per nm². A real layer has disorder and gaps that so small a cell can't show.", "Energies are electronic ones, extrapolated to no smearing, with no zero-point, thermal or entropy terms and no spin–orbit coupling. They hold for this slab and coverage, and the slab's size wasn't varied for this case.", "These are calculated steps on ideal slabs, and no forecast of whether or where a film grows, even where the methods agree. A rule that we built on such steps called 22 of 50 published cases of selective deposition rightly (44%), where always saying “no selectivity” gets 25.", "The TiSi₂(001) slab isn't in its lowest form. The values here count from the slab as it was prepared, unless they say otherwise. We didn't test whether a state has taken a lower form."], "coverages": {"about": "An energy of adding is the equation's, for each molecule that was added since the row before, and is negative where that is favourable. Heights are those of each molecule's top atom above the clean face's four highest heavy atoms. The hidden share and the widest opening (a circle's diameter) are of the molecules' van der Waals spheres, seen from straight above. The spacing is the mean distance to the nearest molecule's foot. Charges are Bader's, for each molecule's largest fragment. All but the energies are r²SCAN+rVV10's.", "in_order": [{"molecules": 0, "per_nm2": 0.0, "dipole_e_Å": 0.05, "work_function_eV": 3.83}, {"molecules": 1, "per_nm2": 0.6, "energy_of_adding_eV": {"r²SCAN+rVV10": -1.58, "rev-vdW-DF2": -1.39, "optB88-vdW": -1.5, "RPBE": 0.0}, "bonds_to_the_face": {"C–Ti": {"for_each_molecule": 1.0, "mean_Å": 2.63}, "C–Si": {"for_each_molecule": 1.0, "mean_Å": 1.87}, "N–Ti": {"for_each_molecule": 1.0, "mean_Å": 2.18}}, "heights_Å": [4.3], "spacing_Å": 12.5, "hidden_share": 0.19, "widest_opening_Å": 10.8, "charge_e": -1.04, "dipole_e_Å": 0.35, "work_function_eV": 3.49}, {"molecules": 2, "per_nm2": 1.3, "bonds_to_the_face": {"C–Ti": {"for_each_molecule": 0.5, "mean_Å": 2.61}, "C–Si": {"for_each_molecule": 1.0, "mean_Å": 1.88}, "N–Ti": {"for_each_molecule": 1.0, "mean_Å": 2.17}}, "heights_Å": [4.3, 5.1], "spacing_Å": 6.1, "hidden_share": 0.37, "widest_opening_Å": 6.6, "charge_e": -1.0, "dipole_e_Å": 0.64, "work_function_eV": 3.16}, {"molecules": 3, "per_nm2": 1.9, "bonds_to_the_face": {"C–Ti": {"for_each_molecule": 0.3, "mean_Å": 2.62}, "C–Si": {"for_each_molecule": 1.0, "mean_Å": 1.89}, "N–Ti": {"for_each_molecule": 1.0, "mean_Å": 2.19}}, "heights_Å": [4.4, 4.9, 5.3], "spacing_Å": 5.1, "hidden_share": 0.53, "widest_opening_Å": 3.9, "charge_e": -0.99, "dipole_e_Å": 0.87, "work_function_eV": 2.89}, {"molecules": 4, "per_nm2": 2.6, "bonds_to_the_face": {"C–Si": {"for_each_molecule": 1.0, "mean_Å": 1.89}, "N–Ti": {"for_each_molecule": 1.0, "mean_Å": 2.17}}, "heights_Å": [4.6, 4.9, 5.2, 5.3], "spacing_Å": 5.0, "hidden_share": 0.67, "widest_opening_Å": 3.9, "charge_e": -0.99, "dipole_e_Å": 0.98, "work_function_eV": 2.77}, {"molecules": 5, "per_nm2": 3.2, "bonds_to_the_face": {"C–Ti": {"for_each_molecule": 0.2, "mean_Å": 2.66}, "C–Si": {"for_each_molecule": 1.0, "mean_Å": 1.9}, "N–Ti": {"for_each_molecule": 1.0, "mean_Å": 2.18}}, "heights_Å": [4.4, 5.0, 5.2, 5.2, 5.3], "spacing_Å": 4.7, "hidden_share": 0.82, "widest_opening_Å": 2.8, "charge_e": -0.97, "dipole_e_Å": 1.07, "work_function_eV": 2.67}, {"molecules": 6, "per_nm2": 3.8, "is": "the full layer", "bonds_to_the_face": {"C–Si": {"for_each_molecule": 1.0, "mean_Å": 1.9}, "N–Ti": {"for_each_molecule": 1.0, "mean_Å": 2.18}}, "heights_Å": [4.9, 5.0, 5.2, 5.3, 5.3, 5.7], "spacing_Å": 4.2, "hidden_share": 0.89, "widest_opening_Å": 1.7, "charge_e": -0.96, "dipole_e_Å": 1.24, "work_function_eV": 2.46}, {"molecules": 7, "per_nm2": 4.5, "is": "one more than the full layer", "bonds_to_the_face": {"C–Ti": {"for_each_molecule": 0.4, "mean_Å": 2.62}, "C–Si": {"for_each_molecule": 1.0, "mean_Å": 1.91}, "N–Ti": {"for_each_molecule": 1.0, "mean_Å": 2.19}}, "heights_Å": [4.8, 5.2, 5.3, 5.3, 5.3, 5.4, 5.6], "spacing_Å": 4.0, "hidden_share": 0.95, "widest_opening_Å": 1.1, "charge_e": -0.96, "dipole_e_Å": 1.32, "work_function_eV": 2.39}]}, "full_layer": {"criterion": "By our own criterion the layer is full once further molecules would each gain over 1.0 eV less than the first, on average. That is, roughly and within bounds of our own, how much more weakly a molecule could bind and still be taken up and stay at 200 °C.", "molecules": 6, "per_nm2": 3.8, "count_by_each_method_among_the_listed_coverages": {"r²SCAN+rVV10": 6, "rev-vdW-DF2": 6, "optB88-vdW": 6, "RPBE": 6}}, "values": [{"quantity": "the energy of adding the first molecule", "eV": {"r²SCAN+rVV10": -1.58, "rev-vdW-DF2": -1.39, "optB88-vdW": -1.5, "RPBE": 0.0}, "agreement": "The slab's 3 methods with dispersion agree on the sign, and span 0.19 eV, or 12% of r²SCAN+rVV10's value."}, {"quantity": "the mean energy of adding a molecule, up to the full layer", "eV": {"r²SCAN+rVV10": -1.42, "rev-vdW-DF2": -1.33, "optB88-vdW": -1.42, "RPBE": 0.02}, "agreement": "The slab's 3 methods with dispersion agree on the sign, and span 0.09 eV, or 6% of r²SCAN+rVV10's value."}], "notes": ["On a 3×3 mesh of k-points, r²SCAN+rVV10 moves the first molecule's energy by -0.05 eV (3%).", "On a 3×3 mesh of k-points, r²SCAN+rVV10 moves the full layer's mean energy by -0.01 eV (1%)."], "structure": {"about": "The full layer as r²SCAN+rVV10 relaxed it, in Å, without the hydrogens on carbon. The vacuum lies along +z.", "cell_in_the_plane": [[12.55, 0.0], [-1.76, 12.49]], "molecules": ["C 9.72 6.94 16.11; C 10.19 6.59 14.86; C 10.36 7.56 13.86; N 9.97 8.86 14.11; C 9.55 9.20 15.34; C 9.43 8.28 16.37; H 6.88 9.98 13.37", "C 3.02 3.49 16.55; C 3.10 4.20 15.36; C 2.35 3.80 14.26; N 1.51 2.72 14.34; C 1.45 2.02 15.49; C 2.18 2.37 16.61; H 4.67 7.24 13.41", "C 2.81 8.55 16.81; C 3.27 9.07 15.60; C 2.81 8.56 14.39; N 1.92 7.52 14.40; C 1.48 7.01 15.56; C 1.90 7.50 16.78; H 5.76 11.92 13.47", "C 10.66 2.14 16.72; C 10.89 2.78 15.51; C 10.31 2.31 14.33; N 9.47 1.22 14.37; C 9.27 0.58 15.54; C 9.85 1.00 16.72; H 0.67 11.80 13.61", "C 4.03 13.57 16.78; C 4.44 14.00 15.53; C 3.89 13.44 14.37; N 2.94 12.46 14.47; C 2.52 12.07 15.69; C 3.04 12.59 16.86; H -0.52 9.97 13.55", "C 6.32 6.72 17.14; C 6.49 5.92 16.02; C 6.56 6.49 14.74; N 6.41 7.84 14.60; C 6.32 8.61 15.70; C 6.26 8.10 16.98; H 6.00 4.16 13.88"], "atoms_of_the_face_that_they_are_bonded_to": "Ti 0.59 2.30 12.43; Ti 2.24 11.75 12.50; Ti 5.81 8.60 12.59; Ti 4.97 3.89 12.31; Ti 8.60 0.73 12.43; Ti 1.38 7.03 12.37; Ti 10.48 10.19 12.46; Si 4.86 11.09 12.41; Si 4.03 6.31 12.32; Si 0.53 9.56 12.36; Si 10.48 3.03 12.58; Si -0.28 12.34 12.39; Si 6.84 5.41 13.19; Si 3.05 9.23 12.60; Si 2.29 4.58 12.53; Si 5.95 1.51 12.58; Si 11.41 7.49 12.30; Si 7.86 10.70 12.33"}, "run_times": ["search for a layer's packing with the learned potential PET-MAD and D3(BJ), 8 runs (107 to 184 atoms): 279 to 618 s each on 32 vCPUs (AMD EPYC).", "r²SCAN+rVV10 relaxation, with the learned potential PET-MAD choosing the steps, 3 runs (96 to 151 atoms): 38 to 424 s each on 16 vCPUs (AMD EPYC, Intel Xeon).", "r²SCAN+rVV10 single point, with a search for lower electronic states, 13 runs (96 to 173 atoms): 461 to 3,333 s each on 16 vCPUs (AMD EPYC, Intel Xeon).", "anneals by molecular dynamics, and relaxations with a learned potential, and not DFT, 7 runs (107 to 173 atoms): 123 to 208 s each on one shared H100.", "r²SCAN+rVV10 start of a relaxation, with the learned potential PET-MAD choosing the steps, 35 runs (107 to 173 atoms): 80 to 671 s each on 16 vCPUs (AMD EPYC, Intel Xeon).", "r²SCAN+rVV10 relaxation of a molecule in the DFT code, with the learned potential PET-MAD choosing the steps (11 atoms): 25 s on 8 vCPUs (AMD EPYC).", "r²SCAN+rVV10 single point of a molecule in the DFT code, with a search for lower electronic states (11 atoms): 45 s on 8 vCPUs (AMD EPYC).", "search for a layer's weakest molecule with the learned potential PET-MAD and D3(BJ) (162 atoms): 71 s on 16 vCPUs (AMD EPYC).", "rev-vdW-DF2 single point, with a search for lower electronic states, 9 runs (96 to 173 atoms): 228 to 1,076 s each on 16 vCPUs (AMD EPYC, Intel Xeon).", "optB88-vdW single point, with a search for lower electronic states, 9 runs (96 to 173 atoms): 191 to 705 s each on 16 vCPUs (AMD EPYC, Intel Xeon).", "RPBE single point, with a search for lower electronic states, 9 runs (96 to 173 atoms): 212 to 486 s each on 16 vCPUs (AMD EPYC, Intel Xeon).", "rev-vdW-DF2 single point of a molecule in the DFT code, with a search for lower electronic states (11 atoms): 37 s on 8 vCPUs (AMD EPYC).", "optB88-vdW single point of a molecule in the DFT code, with a search for lower electronic states (11 atoms): 38 s on 8 vCPUs (AMD EPYC).", "RPBE single point of a molecule in the DFT code, with a search for lower electronic states (11 atoms): 21 s on 8 vCPUs (AMD EPYC)."]}